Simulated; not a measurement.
{"formula": "Ba2BiCoO5", "space_group": "Cmc2_1", "property": "electric field gradients and quadrupole couplings", "method": {"name": "r²SCAN+U (U = 2.3 eV on Co)", "program": "dft", "known_error": "In our tests on 74 crystals, none a known magnet or with a U, 83 quadrupole couplings lay typically 10% from the measured ones, but small ones can be far off, and in four salts with nearly degenerate d orbitals Fe's Mössbauer splittings were mostly 1.6 to 3 times too large."}, "notes": ["The gradients are for atoms at rest. Vzz is the tensor's principal value of largest size. A coupling is the size of eQVzz/h, for the isotope's tabulated quadrupole moment Q (Stone, IAEA, INDC(NDS)-0833, 2021, and for Bi arXiv:2503.19488). A site's number counts its element's sites in the structure's order. The gradients are calculated with harder PAW data than usual, which can change the gradients at elements other than Bi by about a tenth.", "Spin–orbit coupling is left out, which can move the gradients at and beside Bi. In our tests it moved some heavy elements' by next to nothing, and Bi's in Bi₂Se₃ by over half.", "The gradients are those of the magnetic state, whose order, uneven filling of the orbitals or slight distortion can give a site a gradient or an asymmetry that the structure's symmetry forbids. Where it makes a site's atoms differ, the largest is given. An NQR line leaves out the hyperfine field of that order, which would split it.", "The remaining notes are on the crystal's structure and ground state.", "In our tests on oxides, the gap in r²SCAN with a U missed measured ones by 0.5 eV on average, and was about as often too wide as too narrow.", "r²SCAN+U can choose the wrong magnetic order, or give one to a crystal that really has none."], "caution": "The crystal's structure or ground state is in some doubt; see the notes after the results.", "structure": {"cell": {"a": 3.574, "b": 14.265, "c": 12.275}, "sites": [["Ba", "4a", 0, 0.0817, 0], ["Ba", "4a", 0, 0.1565, 0.3062], ["Bi", "4a", 0, 0.1964, 0.5827], ["Co", "4a", 0, 0.4542, 0.2425], ["O", "4a", 0, 0.0151, 0.6889], ["O", "4a", 0, 0.2625, 0.9626], ["O", "4a", 0, 0.3273, 0.2088], ["O", "4a", 0, 0.334, 0.6371], ["O", "4a", 0, 0.4875, 0.874]], "relaxed_in": "r²SCAN+U (U = 2.3 eV on Co)", "starting_structure": "a calculated one from the Alexandria database"}, "values": {"sites": {"Ba1": {"Vzz_1e21_V_per_m2": -16.4, "asymmetry": 0.6, "isotope": "137Ba", "quadrupole_coupling_size_MHz": 93.7, "highest_NQR_line_MHz": 49.6}, "Ba2": {"Vzz_1e21_V_per_m2": 7.25, "asymmetry": 0.43, "isotope": "137Ba", "quadrupole_coupling_size_MHz": 41.4, "highest_NQR_line_MHz": 21.3}, "Bi": {"Vzz_1e21_V_per_m2": -64.5, "asymmetry": 0.2, "Vzz_axis": "towards a neighbouring O", "isotope": "209Bi", "quadrupole_coupling_size_MHz": 659, "highest_NQR_line_MHz": 109}, "Co": {"Vzz_1e21_V_per_m2": -7.31, "asymmetry": 0.65, "isotope": "59Co", "quadrupole_coupling_size_MHz": 74.3, "highest_NQR_line_MHz": 15.2}, "O1": {"Vzz_1e21_V_per_m2": 6.5, "asymmetry": 0.26, "isotope": "17O", "quadrupole_coupling_size_MHz": 4.02, "highest_NQR_line_MHz": 1.19}, "O2": {"Vzz_1e21_V_per_m2": -4.55, "asymmetry": 0.79, "isotope": "17O", "quadrupole_coupling_size_MHz": 2.82, "highest_NQR_line_MHz": 0.77}, "O3": {"Vzz_1e21_V_per_m2": -3.22, "asymmetry": 0.2, "isotope": "17O", "quadrupole_coupling_size_MHz": 2.0, "highest_NQR_line_MHz": 0.594}, "O4": {"Vzz_1e21_V_per_m2": 8.22, "asymmetry": 0.24, "isotope": "17O", "quadrupole_coupling_size_MHz": 5.09, "highest_NQR_line_MHz": 1.51}, "O5": {"Vzz_1e21_V_per_m2": 3.64, "asymmetry": 0.05, "isotope": "17O", "quadrupole_coupling_size_MHz": 2.25, "highest_NQR_line_MHz": 0.675}}}, "ground_state": {"method": "r²SCAN+U", "program": "dft", "energy_above_hull_meV_per_atom": 76, "magnetic_order": "antiferromagnetic"}, "notes_on_the_results": {"notes": ["By Löwdin's projections, Bi's p orbital along the axis of Vzz holds 0.67 electrons, and the two across it 0.55 each on average. These counts move charge from anions to cations, so they compare only between sites with like neighbours, and to about 0.03 electron. In our tests an imbalance of under 0.2 electron followed the gradient poorly.", "The remaining notes are on the crystal's structure and ground state.", "The electrons with a U may settle in several states, and this is the lowest that a search found in this cell."]}, "run_times": {"this_property": ["r²SCAN+U single point with electric field gradients (36 atoms, 60 k-points, spin-polarised, 800 eV cutoff): 3.7 min on 16 vCPUs (AMD EPYC).", "r²SCAN+U single point (36 atoms, 60 k-points, spin-polarised): 85 s on 16 vCPUs (AMD EPYC).", "Together these used 82 vCPU-minutes."]}}